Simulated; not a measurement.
{"formula": "Ag2SnF8", "space_group": "C2/m", "property": "dielectric response", "method": {"name": "r²SCAN finite displacements for the vibrations and the Born charges, by forces and Berry phases, and HSE06 perturbation theory for the electronic permittivity, at 0 K, in its magnetic order", "program": "dft", "known_error": "In our tests of this method on magnetic insulators in which HSE06 gave a value, most of them with a U, the electronic permittivity was typically 5% from the measured one (12 crystals, whose mean errors reached 10%), and the static one typically 7% (15, many measured at room temperature, whose mean errors reached 21%), but no tested crystal had a moment on a 4d or 5d metal."}, "notes": ["Perturbation theory here doesn't take r²SCAN with spin, so the electronic permittivity is HSE06's, on the same structure.", "The indices and the reflectance, at normal incidence, hold well below the gap and above the vibrations, and the polarisability is by Clausius and Mossotti's relation. A single permittivity is a mean over directions, and the single index and the reflectance follow from the mean electronic permittivity. The principal indices are listed lowest first, and the birefringence is their spread.", "Tensors have x along a and y in the plane of a and b, and a Born tensor is that of the atom at its site's listed position, with a row for each direction of the field. An element's sites are numbered in the structure's order.", "The listed frequencies are harmonic, at Γ and transverse, with each degenerate set given once. Stability away from Γ wasn't calculated.", "The values leave out spin–orbit coupling.", "The remaining notes are on the crystal's structure and ground state.", "r²SCAN can choose the wrong magnetic order, or give one to a crystal that really has none."], "caution": "Some of these results are doubtful; see the notes after them.", "values": {"static_permittivity": 6.78, "electronic_permittivity": 2.72, "ionic_permittivity": 4.05, "refractive_index": 1.65, "principal_refractive_indices": [1.558, 1.606, 1.78], "birefringence": 0.222, "reflectance_below_the_gap": 0.06, "electronic_polarisability_Å3_per_formula_unit": 13.4, "static_permittivity_tensor": [[6.34, 0, -1.33], [0, 6.15, 0], [-1.33, 0, 7.85]], "electronic_permittivity_tensor": [[3.15, 0, -0.1], [0, 2.58, 0], [-0.1, 0, 2.44]], "born_charges_e": [{"site": "Ag", "mean": 2.26, "tensor": [[2.71, 0, -0.18], [0, 2.19, 0], [-0.19, 0, 1.87]]}, {"site": "Sn", "mean": 4.21, "tensor": [[4.42, 0, -1.06], [0, 4.36, 0], [0.12, 0, 3.86]]}, {"site": "F1", "mean": -1.25, "tensor": [[-2.31, 0, 0.61], [0, -0.59, 0], [0.45, 0, -0.85]]}, {"site": "F2", "mean": -0.89, "tensor": [[-0.99, 0, 0.16], [0, -0.49, 0], [0.08, 0, -1.18]]}, {"site": "F3", "mean": -1.11, "tensor": [[-0.81, 0.1, -0.03], [-0.29, -1.64, -0.35], [-0.2, -0.28, -0.89]]}], "infrared_active_frequencies_cm-1": [53, 101, 127, 159, 173, 200, 218, 223, 241, 257, 298, 434, 528, 533, 536], "permittivity_that_each_adds": [0.8, 0.07, 0.3, 0.23, 0.43, 0.88, 0.0, 0.12, 0.24, 0.12, 0.21, 0.06, 0.16, 0.23, 0.21], "other_optical_frequencies_cm-1": [54, 92, 107, 108, 147, 169, 193, 228, 261, 282, 331, 437, 449, 463, 583], "highest_polar_longitudinal_frequency_cm-1": 615}, "structure": {"cell": {"a": 9.144, "b": 7.233, "c": 4.759, "beta": 101.72}, "sites": [["Ag", "4i", 0.359, 0, 0.7135], ["Sn", "2a", 0, 0, 0], ["F", "4i", 0.1289, 0, 0.7099], ["F", "4i", 0.4163, 0, 0.2379], ["F", "8j", 0.1312, 0.1904, 0.2151]], "relaxed_in": "r²SCAN", "starting_structure": "a calculated one from the Alexandria database"}, "ground_state": {"method": "r²SCAN", "program": "dft", "energy_above_hull_meV_per_atom": 33, "magnetic_order": "antiferromagnetic"}, "notes_on_the_results": {"notes": ["Of the 4.05 that the ions add to the mean permittivity, 0.88 comes from the vibration at 200 cm⁻¹ (kinetic energy 81% F and 11% Sn), 0.80 from that at 53 cm⁻¹ (40% Ag, 35% F and 25% Sn) and 0.43 from that at 173 cm⁻¹ (76% F and 23% Ag). The polar vibrations' mean frequency, weighted by what each adds and taken over inverse squares, is 104 cm⁻¹.", "The lowest optical vibration's kinetic energy is 40% Ag, 35% F and 25% Sn, and the highest one's 99% F.", "Where the gap without exact exchange is narrow or closed, as it is here, HSE06's electronic permittivity can be far off.", "The structure's symmetry forbids piezoelectricity.", "For comparison, the crystal was relaxed again and calculated wholly in PBEsol, with a U of 5 eV on Ag. Its volume there is 3.3% larger. Its gap on the k-mesh is then 1.42 eV. That gives a mean electronic permittivity of 3.27 and a static one of 7.00, with the lowest vibration at 55 cm⁻¹. That relaxation, and any run in PBEsol with phonons or Berry phases, count in this record's times, but not in its values.", "The remaining notes are on the crystal's structure and ground state.", "In rougher runs, whose k-points may differ, another magnetic order lies only 1.1 meV per Ag above the one that is given, and has a gap in r²SCAN that is about 0.3 eV narrower.", "Without a U, the gap in r²SCAN of a compound with moments on an open d shell can be several times too narrow."]}, "run_times": {"this_property": ["r²SCAN finite-difference Γ-point phonons with their ground state (22 atoms, 84 k-points, spin-polarised): 7.8 min on 16 vCPUs (AMD EPYC).", "r²SCAN single point with Berry-phase polarisation, 21 runs (22 atoms, 6×6×6 k-mesh, spin-polarised): 36 s to 2.2 min each on 16 vCPUs, summing to 33 min.", "HSE06 single point (22 atoms, 36 k-points, spin-polarised): 60 s on 16 vCPUs (Intel Xeon).", "HSE06 DFPT permittivity and Born charges with their ground state (22 atoms, 36 k-points, further k-points of its own for the field's response, spin-polarised): 9.8 min on 32 vCPUs (Intel Xeon).", "PBEsol+U single point, 4 runs (22 atoms, spin-polarised): from 8 s (18 k-points, light settings) to 14 s (36 k-points) on 4 vCPUs (AMD EPYC), summing to 39 s.", "PBEsol+U single point (22 atoms, 5×5×5 k-mesh, spin-polarised): 14 s on 16 vCPUs (AMD EPYC).", "PBEsol+U search for the lowest filling of the orbitals, 2 runs (22 atoms, spin-polarised, light settings): 7 s (2×2×2 k-mesh) and 10 s (12 k-points) on 4 vCPUs (AMD EPYC).", "PBEsol+U relaxation, 2 runs (22 atoms, 36 k-points, spin-polarised): 9 s (2 steps) and 17 s (10 steps) on 16 vCPUs (AMD EPYC).", "PBEsol+U single point with band energies, 3 runs (22 atoms, 5×5×5 k-mesh, spin-polarised): from 15 s (bands at 26 k-points) to 26 s (bands at 77 k-points) on 16 vCPUs (AMD EPYC), summing to 60 s.", "PBEsol+U DFPT Γ-point phonons, permittivity and Born charges with their ground state (22 atoms, 45 k-points, further k-points of its own for the field's response, spin-polarised): 1.7 min on 16 vCPUs (Intel Xeon).", "Together these used 17 vCPU-hours."]}}